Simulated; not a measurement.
{"formula": "CaIrGe2", "space_group": "Immm", "property": "electric field gradients and quadrupole couplings", "method": {"name": "r²SCAN", "program": "dft", "known_error": "These runs use's own PAW data, which differ from the ground state's."}, "notes": ["The gradients are for atoms at rest. Vzz is the tensor's principal value of largest size. A coupling is the size of eQVzz/h, for the isotope's tabulated quadrupole moment Q (Stone, IAEA, INDC(NDS)-0833, 2021). A site's number counts its element's sites in the structure's order.", "Spin–orbit coupling is left out, which can move the gradients at and beside Ir. In our tests it moved some heavy elements' by next to nothing, and Bi's in Bi₂Se₃ by over half."], "caution": "Some of these results are doubtful; see the notes after them.", "values": {"sites": {"Ca1": {"Vzz_1e21_V_per_m2": 2.5, "asymmetry": 0.68, "isotope": "43Ca", "quadrupole_coupling_size_MHz": 2.46, "highest_NQR_line_MHz": 0.502}, "Ca2": {"Vzz_1e21_V_per_m2": 1.17, "asymmetry": 0.83, "isotope": "43Ca", "quadrupole_coupling_size_MHz": 1.16, "highest_NQR_line_MHz": 0.23}, "Ir": {"Vzz_1e21_V_per_m2": -22.0, "asymmetry": 0.45, "Vzz_axis": "at 30° to its shortest bond (to Ge)", "isotope": "191Ir", "quadrupole_coupling_size_MHz": 435, "highest_NQR_line_MHz": 225}, "Ge1": {"Vzz_1e21_V_per_m2": -16.6, "asymmetry": 0.67, "isotope": "73Ge", "quadrupole_coupling_size_MHz": 78.5, "highest_NQR_line_MHz": 12.6}, "Ge2": {"Vzz_1e21_V_per_m2": -9.32, "asymmetry": 0.24, "isotope": "73Ge", "quadrupole_coupling_size_MHz": 44.2, "highest_NQR_line_MHz": 7.33}, "Ge3": {"Vzz_1e21_V_per_m2": 9.2, "asymmetry": 0.16, "isotope": "73Ge", "quadrupole_coupling_size_MHz": 43.6, "highest_NQR_line_MHz": 7.25}}}, "structure": {"cell": {"a": 4.381, "b": 8.864, "c": 15.951}, "sites": [["Ca", "4g", 0, 0.2444, 0], ["Ca", "4i", 0, 0, 0.2056], ["Ir", "8l", 0, 0.2499, 0.3524], ["Ge", "4i", 0, 0, 0.4189], ["Ge", "4j", 0.5, 0, 0.0793], ["Ge", "8l", 0, 0.3483, 0.1988]], "relaxed_in": "r²SCAN", "starting_structure": "a calculated one from the Open Quantum Materials Database"}, "ground_state": {"method": "r²SCAN", "program": "dft", "energy_above_hull_meV_per_atom": 23, "magnetic_order": "none"}, "notes_on_the_results": {"notes": ["By Löwdin's projections in the DFT code, Ir's d orbitals hold 8.13 electrons, and dxy + dx²−y² − (dxz + dyz)/2 − dz² is +0.03, with z along the axis of Vzz. These counts move charge from anions to cations, so they compare only between sites with like neighbours, and to about 0.03 electron. A positive imbalance makes Vzz more positive, but uneven p orbitals, which aren't counted, often outweigh it.", "The gradient at Ir is less sure than the known error says.", "At Ca1, Ca2, Ge1, Ge2 and Ge3, a coarser mesh of k-points may change the gradient by up to a quarter, or by 0.04 × 10²¹ V/m² where it is small.", "Where the asymmetry is near 1, Vzz's sign and axis say little.", "The remaining notes are on the crystal's structure and ground state.", "Learned potentials relaxed some other structures of this formula and put them higher, and DFT didn't calculate them, so one may still be lower."]}, "run_times": {"this_property": ["r²SCAN single point with electric field gradients (16 atoms, 648 k-points): 3.1 min on 4 vCPUs (Intel Xeon).", "r²SCAN single point with electric field gradients on a coarser k-mesh as a check (16 atoms, 288 k-points): 62 s on 4 vCPUs (Intel Xeon).", "r²SCAN single point (16 atoms, 288 k-points): 24 s on 16 vCPUs (Intel Xeon).", "Together these used 23 vCPU-minutes."]}}